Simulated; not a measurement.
{"formula": "LaNiPt", "space_group": "P-6m2", "property": "optical response and colour of a metal", "method": {"name": "r²SCAN", "program": "dft", "known_error": "In our tests on 21 metals, its reflectance near 633 nm missed the measured one by 4 percentage points in the median, but by 19 to 28 in copper, TiN and AuAl₂, and in an earlier test by 38 in VN."}, "notes": ["The spectrum is that of independent particles, without local fields or spin–orbit coupling. The free electrons' damping isn't calculated, but taken as 0.1 eV. The transitions between bands are smeared by 0.1 eV, and their lifetimes, which would smooth peaks and dips, are left out.", "A reflectance is a flat surface's at normal incidence, and the colour is that of its mirror reflection in daylight. They and ε are means over polarisations. The film is free-standing and has that mean ε, and the sunlight is AM1.5G. The sphere is far smaller than the wavelength, and a value for a range is a mean over photon energy.", "These are the figures of the magnetic order that is given, and can change much with that order. The plasma energy and colour can be far off if the moments are false. r²SCAN misplaces the f levels of La, so the transitions from or to them are unreliable.", "The lowest plasmon is taken as the first energy at which ε₁ rises through zero with an ε₂ under 2, or under 5 if that zero is sharp. The strongest peak of energy loss can lie far higher. Over 8 eV ε₁ often grazes zero, so the plasmon can be many eV wide, and another zero could have counted. Its energy hasn't been tested against measurement.", "The remaining notes are on the crystal's structure and ground state.", "r²SCAN can give a metal moments that are too large, or that the real one lacks, and can choose the wrong order."], "structure": {"cell": {"a": 4.238, "c": 4.077}, "sites": [["La", "1a", 0, 0, 0], ["Ni", "1d", "1/3", "2/3", 0.5], ["Pt", "1f", "2/3", "1/3", 0.5]], "relaxed_in": "r²SCAN", "starting_structure": "a calculated one from the Alexandria database"}, "values": {"unscreened_plasma_energy_of_free_electrons_eV": 2.76, "least_unscreened_plasma_energy_over_polarisations_eV": 2.66, "polarisation_of_plasmon_and_onset": "along c", "lowest_plasmon_eV": 9.02, "interband_onset_eV": null, "reflectance_percent": {"450 nm": 53, "550 nm": 54, "633 nm": 54, "650 nm": 55}, "permittivity_at_633_nm": {"ε1": 1.3, "ε2": 23}, "interband_ε2": {"0.5 eV": 42, "0.75 eV": 27, "1 eV": 27, "1.25 eV": 28, "1.5 eV": 29, "2 eV": 22, "3 eV": 18, "5 eV": 7.4}, "colour_CIELAB": {"L*": 78, "a*": -1, "b*": 0, "C*": 1}, "sunlight_absorbed_by_an_opaque_piece_percent": 45, "daylight_through_a_10_nm_film_percent": 20, "width_of_hyperbolic_range_eV": 0.0, "absorption_of_a_small_sphere_in_water_um2_per_um3": {"400 to 700 nm": 12, "700 to 1350 nm": 4.2}, "mean_interband_ε2_from_800_to_2500_nm": 28}, "ground_state": {"method": "r²SCAN", "program": "dft", "energy_above_hull_meV_per_atom": 68, "magnetic_order": "antiferromagnetic"}, "notes_on_the_results": {"notes": ["The free electrons' plasma energy is 2.76 eV (2.7 across c and 3.0 along c). The plasmon is given for light polarised along c, where the crystal conducts best. That polarisation's ε₁ first rises through zero at 0.89 eV, but with an ε₂ of 10 that is too damped to count as a plasmon. The lowest zero that is sharp, or has little loss, is the plasmon at 9.02 eV.", "For light polarised along c, the ε₂ of the transitions between bands is already over 1 at 0.3 eV, the lowest energy that is looked at, so no onset is given. A clear window, in which it stays under 1 just above the plasmon, is looked for only where the plasmon lies under 5 eV.", "At 633 nm, by axis, ε is −1.1 + 28i across c and 6.1 + 14i along c. Depending on the polarisation, it reflects 60% across c and 43% along c, a contrast of 17 points.", "The absorption of a small sphere of it in water has no strong, clear peak between 0.5 and 5 eV, but rises to 72 μm² per μm³ by 5 eV. The sphere's plasmon needs ε₁ near −3.5 and a small ε₂.", "From 1.83 eV to 4.26 eV, ε₁ is negative for one polarisation and positive for another, and that is the widest of several such stretches. But to count as hyperbolic it has to be larger in size than ε₂ in both, and no such range is 0.05 eV wide. Within that stretch it comes nearest at 2.94 eV, where ε is −5.6 + 20i across c and 4.4 + 16i along c.", "The remaining notes are on the crystal's structure and ground state.", "Spin–orbit coupling takes the ground state's density of states at the Fermi level from 0.47 to 0.58 per eV per atom."]}, "run_times": {"this_property": ["r²SCAN single point with independent-particle optics (6 atoms, 2,048 k-points, 130 bands, k·p interpolation between the k-points, spin-polarised): 1.8 min on 16 vCPUs (AMD EPYC)."]}}